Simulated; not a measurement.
{"formula": "CaAuInAl", "space_group": "C2/m", "property": "plasma frequency and Fermi velocity", "method": {"name": "r²SCAN", "program": "The DFT code and BoltzTraP2 26.3.1", "known_error": "In our tests on 28 metals, its plasma frequencies missed the measured ones by 13% in the median and were mostly too high, most of all in the magnets Fe and FeSn, at 1.7 and 2.6 times the measured."}, "notes": ["BoltzTraP2 interpolated the bands from 2341 irreducible k-points. The sums over the Fermi surface are at 300 K, without spin–orbit coupling. The plasma frequency is Drude's, unscreened. All electrons are taken to have one mean free path λ, which isn't calculated. Correlations that make electrons heavier are left out."], "structure": {"cell": {"a": 10.571, "b": 4.483, "c": 7.342, "beta": 91.34}, "sites": [["Ca", "4i", 0.075, 0, 0.264], ["Au", "4i", 0.2105, 0, 0.7194], ["In", "4i", 0.3609, 0, 0.0513], ["Al", "4i", 0.3651, 0, 0.4439]], "relaxed_in": "r²SCAN", "starting_structure": "a calculated one from the Open Quantum Materials Database"}, "values": {"plasma_frequency_eV": 4.41, "rms_fermi_velocity_1e5_m_per_s": 7.21, "resistivity_times_mean_free_path_1e-16_ohm_m2": 19.8, "lowest_plasma_frequency_eV": 3.94, "highest_plasma_frequency_eV": 5.13, "resistivity_times_mean_free_path_along_best_axis_1e-16_ohm_m2": 15.4, "resistivity_times_mean_free_path_along_worst_axis_1e-16_ohm_m2": 24.0}, "ground_state": {"method": "r²SCAN", "program": "dft", "energy_above_hull_meV_per_atom": 31, "magnetic_order": "none"}, "notes_on_the_results": {"notes": ["The plasma frequency is 5.13 eV along b, 4.06 at 19° from [10−1] and 3.94 at 2° from [101], with a root mean square of 4.41. On their own k-mesh, these sums have 0.31 states per eV and atom at the Fermi level.", "The resistivity times λ is 15.4 × 10⁻¹⁶ Ω m² along b, 22.4 at 17° from a and 24.0 at 17° from the normal to the ab plane, with a harmonic mean of 19.8."]}, "run_times": {"this_property": ["r²SCAN single point with band energies, 8 runs (8 atoms, 288 k-points): from 8 s (bands at 320 k-points) to 32 s (bands at 1,171 k-points) on 16 vCPUs (AMD EPYC), summing to 2.2 min.", "BoltzTraP2, band interpolation and Boltzmann transport, 4 runs (8 atoms): from 5 s (3 bands, 134 irreducible k-points) to 23 s (4 bands, 2,341 irreducible k-points) on 4 vCPUs (AMD EPYC), summing to 46 s.", "Together these used 38 vCPU-minutes."]}}